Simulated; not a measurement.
{"formula": "CdGaON", "space_group": "Pca2_1", "property": "point defect", "of": {"defect": "N on O's site"}, "method": {"name": "HSE06 supercell at one k-point, with the atoms held where r²SCAN left them after a search in PBEsol, and corrected for its size", "program": "VASP 6.6.1, with our DFT code for the band gap and the permittivities, and pydefect 0.10.1 for the correction"}, "notes": ["Charges from +1 to −1 were calculated, in a supercell of 64 atoms whose images lie 10.5 Å apart. There, at one mean-value k-point, away from Γ, VASP relaxed nine defect structures with PBEsol, and then, with r²SCAN, the best at each charge that the defect held. A relaxation stops, often at its first step in the second functional, once it is predicted to gain under 4 meV more in the first or 8 meV in the second, and that gain is counted. One that runs out of steps may have up to 50 meV left. The size correction (after Kumagai and Oba) uses a static permittivity of 10.1 to 12.8 by axis.", "Only the nearest neighbours are listed, so longer bonds may be left out.", "The remaining notes are on the crystal's structure and ground state.", "The gap of an oxide of Zn, Cd, In or tetravalent Sn in r²SCAN is often half the real one."], "structure": {"cell": {"a": 5.803, "b": 6.92, "c": 5.347}, "sites": [["Cd", "4a", 0.0711, 0.1448, 0], ["Ga", "4a", 0.0909, 0.6051, 0.0097], ["O", "4a", 0.0479, 0.1516, 0.4268], ["N", "4a", 0.1042, 0.5937, 0.3694]], "relaxed_in": "r²SCAN", "starting_structure": "a calculated one from the Open Quantum Materials Database"}, "values": {"host_band_gap_eV": 1.65, "stable_charges": [0, -1], "transition_levels": [{"charges": "0/-1", "above_valence_band_eV": 0.9, "below_conduction_band_eV": 0.76}]}, "ground_state": {"method": "r²SCAN", "program": "our DFT code", "energy_above_hull_meV_per_atom": 51, "magnetic_order": "none"}, "notes_on_the_results": {"notes": ["VASP then ran HSE06 on three of the defect's structures and on the perfect cell, with the atoms held. Those are the states that were stable in r²SCAN or might become so, and the hybrid hasn't tested any other charge. The valence-band top is the perfect cell's highest level, moved by r²SCAN's step from its k-point to the true top, and the gap of 1.7 eV is HSE06's by our DFT code.", "As the Fermi level rises through the gap, the defect's charge goes from 0 to −1. (0/−1) lies 0.90 eV above the valence-band top and 0.76 eV below the conduction-band bottom. No positive state was found to be stable in the gap.", "Counting from the valence-band top, the study from r²SCAN's energies, in the same gap, has (0/−1) at 0.99 eV.", "At a charge of −1, it has 1 Ga at 1.90 Å and 3 Cd at 2.13 to 2.22 Å, where O had 1 Ga at 1.92 Å and 3 Cd at 2.20 to 2.29 Å. At a charge of 0, with one unpaired electron and 62% of the atoms' spin on one N, it has 1 Ga at 1.92 Å and 3 Cd at 2.19 to 2.33 Å, where O had 1 Ga at 1.92 Å and 3 Cd at 2.20 to 2.29 Å."], "on_the_method": {"known_error": "This sort of defect wasn't checked systematically, but donors' levels deeper than 0.1 eV were 0.3 eV from measured ones on average, and anion vacancies' 0.5 eV."}}, "run_times": {"this_property": ["Our DFT code, r²SCAN single point (16 atoms, 48 k-points): 13 s on 4 vCPUs (Intel Xeon 6975P-C).", "Our DFT code, HSE06 single point (16 atoms, 90 k-points): 99 s on 16 vCPUs (AMD EPYC).", "Our DFT code, r²SCAN single point with band energies (16 atoms, 108 k-points, bands at 4 k-points): 3 s on one H100 GPU.", "Our DFT code, r²SCAN DFPT Γ-point phonons, permittivity and Born charges with their ground state (16 atoms, 120 k-points, 1,188-point k-mesh for the density and further k-points of its own for the field's response): 8.2 min on 16 vCPUs (AMD EPYC).", "pydefect, finite-size charge corrections, 16 runs: 2 to 4 s each on 4 vCPUs, summing to 40 s.", "Its runs, timed or not, include those on the perfect crystal, and the semilocal search for the defect's structures."]}}